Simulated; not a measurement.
{"formula": "Ag4TeO5", "space_group": "I4/m", "property": "infrared spectrum", "method": {"name": "r²SCAN, from the harmonic vibrations at Γ and the Born charges", "program": "dft", "known_error": "In our tests of r²SCAN on 200 measured infrared and Raman lines of 41 crystals, half of the frequencies were within 1.6% and nine in ten within 7%, soft ones worst, but no intensity was compared with a measurement."}, "notes": ["By symmetry, the optical modes are 4Ag + 4Bg + 2Eg, seen in Raman spectra alone; 3Au + 5Eu, seen in infrared spectra alone; and 2Bu, seen in neither.", "Only a few kinds of bond are examined in naming a mode's motion, so it may also stretch others.", "The lines are at their harmonic, transverse frequencies. Stability away from Γ wasn't calculated. Intensities are areas, averaged over directions and for a mole of the formula as it's written. A relative one has the largest as 100, and is null where symmetry forbids the line. Brackets give the direction of the field that is absorbed. Only the main shares of the kinetic energy are given.", "The values leave out spin–orbit coupling.", "The remaining notes are on the crystal's structure and ground state.", "r²SCAN puts Cu's and Ag's filled d levels too high, so such a compound's gap is typically 0.8 to 1.5 eV too narrow, and can close."], "caution": "Some of these results are doubtful; see the notes after them.", "structure": {"cell": {"a": 8.395, "c": 3.902}, "sites": [["Ag", "8h", 0.1421, 0.3822, 0], ["Te", "2a", 0, 0, 0], ["O", "2b", 0, 0, 0.5], ["O", "8h", 0.0848, 0.7866, 0]], "relaxed_in": "r²SCAN", "starting_structure": "a calculated one from the Alexandria database"}, "values": {"infrared_active_lines": 8, "strongest_line_cm-1": null}, "ground_state": {"method": "r²SCAN", "program": "dft", "energy_above_hull_meV_per_atom": 18, "magnetic_order": "none"}, "notes_on_the_results": {"notes": ["In r²SCAN the least direct gap is only 0.28 eV, under our limit of 0.3 eV, below which the response to a field may not be converged. So the spectrum's numbers are only as calculated, and none but the number of lines counts as a value.", "The second strongest line, at 295 cm⁻¹, is 92% as strong as the strongest, so a small error could make them change places.", "The Born charges, as means over directions and each element's atoms, are 1.43 for Ag, 5.86 for Te and −2.31 for O. A line's dipole needn't follow from the mean Born charges, since their principal values run from 0.98 to 1.77 for Ag and from −5.04 to −1.32 for O.", "The highest longitudinal wave lies at 713 cm⁻¹.", "The remaining notes are on the crystal's structure and ground state.", "The crystal's relaxation began in space group I4 with 10 atoms in the primitive cell, and ended within 0.03 Å of the higher symmetry of space group I4/m.", "Another structure of this formula, one from the Materials Project in space group C2/c, lies 8 meV per atom below the crystal."]}, "run_times": {"this_property": ["r²SCAN DFPT Γ-point phonons, permittivity and Born charges with their ground state (10 atoms, 320 k-points, further k-points of its own for the field's response): 1.7 min on 16 vCPUs (Intel Xeon)."]}}